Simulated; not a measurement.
{"formula": "Pb2Bi2Se2S3", "space_group": "P-3m1", "property": "refractive index and optical absorption", "method": {"name": "r²SCAN with spin–orbit coupling, by independent particles, with the shift that would give HSE06's gap without the coupling, and without excitons, local fields or phonons", "program": "dft", "known_error": "In our tests it missed 15 measured gaps of compounds of Tl, Pb or Bi by 0.4 eV on average, mostly too low, and eight refractive indices were 4% too high."}, "notes": ["Each transition is smeared by 0.1 eV, which limits how well an onset is placed.", "The remaining notes are on the crystal's structure and ground state.", "The ground state's two gaps alone don't show whether spin–orbit coupling has inverted the bands.", "Without spin–orbit coupling, the gap in r²SCAN+rVV10 of a compound of Pb, Bi or Po can be far wider than the real one, as it is in PbTe and Bi₂Te₃.", "With spin–orbit coupling a gap in r²SCAN+rVV10 is usually too narrow, unless the bands are inverted, so it needn't be nearer the real one than the gap without."], "caution": "Some of these results are doubtful; see the notes after them.", "structure": {"cell": {"a": 4.138, "c": 16.522}, "sites": [["Pb", "2d", "1/3", "2/3", 0.1061], ["Bi", "2c", 0, 0, 0.3208], ["Se", "2d", "1/3", "2/3", 0.4144], ["S", "1a", 0, 0, 0], ["S", "2d", "1/3", "2/3", 0.789]], "relaxed_in": "r²SCAN+rVV10", "starting_structure": "a guess, made by putting other elements into another crystal's structure, and relaxing or resizing it with learned potentials"}, "values": {"refractive_index_at_long_wavelengths": 4.3, "electronic_permittivity": 18.5, "refractive_index_at_589_nm": 5.14, "refractive_index_at_589_nm_by_polarisation": {"across c": 5.11, "along c": 5.2}, "birefringence_at_long_wavelengths": 0.279, "birefringence_at_589_nm": 0.091, "abbe_number": null, "onset_of_direct_absorption_at_1_per_μm_eV": 0.52, "onset_above_band_gap_eV": 0.19, "onset_of_direct_absorption_at_10_per_μm_eV": 1.34, "direct_absorption_at_589_nm_per_μm": 32, "efficiency_of_an_ideal_solar_cell_0.5_μm_thick_by_direct_absorption_percent": 6.0}, "ground_state": {"method": "r²SCAN+rVV10", "program": "dft", "energy_above_hull_meV_per_atom": 4, "magnetic_order": "none"}, "notes_on_the_results": {"notes": ["Every transition is moved up by 0.18 eV, which without the coupling would make the least direct gap 0.89 eV, as in HSE06. The coupling narrows r²SCAN's least direct gap by 0.56 eV, to 0.15 eV, which the shift makes 0.33 eV. It narrows r²SCAN's band gap by 0.56 eV, and the same change turns the 0.89 eV in HSE06 into 0.33 eV.", "Some polarisation reaches 1 per μm at 0.50 eV, and at 0.75 eV all of them do, a spread of 0.25 eV. By axis, it is first reached at 0.50 eV across c and 0.75 eV along c.", "Up to 7 eV, the mean ε₂, smoothed by 0.1 eV, has a peak of 27 at 2.9 eV.", "Light of 589 nm lies above the direct gap, so the index there is the real part of a complex one, which we haven't tested and which can change fast with the wavelength. The mean index doesn't rise from 656 nm to 486, where it is 4.68 and 4.62, so it has no Abbe number.", "Sunlight (AM1.5G) offers 68.2 mA/cm² above the band gap of 0.33 eV, of which a film 500 nm thick on a mirror, with no reflection at its front, absorbs 63.0. With only the radiative loss of a perfect absorber with that gap, a film's efficiency would be 6.0%. That is as uncertain as the absorption near the edge.", "Without the coupling, by the same functional and shift, absorption would reach 1 per μm at 1.46 eV, which is 0.57 eV above its band gap of 0.89 eV; the spread between polarisations would be 0.24 eV; at 589 nm the absorption would be 13 per μm and the index 4.69; a film's efficiency would be 20.3%.", "Local fields would lower the index and the absorption most for light polarised perpendicular to its layers. In our tests on four layered semiconductors, that index less the one within the layers was 0.2 to 0.6 too high, so a large birefringence may be half the real one, and a small one many times too small or of the wrong sign. The shift exceeds the unshifted direct gap with the coupling, so the strength of the absorption near the edge is uncertain."]}, "run_times": {"this_property": ["r²SCAN single point, 2 runs (9 atoms): 6 s (72 k-points) and 14 s (225 k-points) on 4 vCPUs.", "r²SCAN single point with band energies (9 atoms, 144 k-points, bands at 95 k-points): 8 s on 16 vCPUs (Intel Xeon).", "r²SCAN single point with band energies (9 atoms, 144 k-points, bands at 4 k-points): 11 s on 4 vCPUs (Intel Xeon).", "HSE06 single point with band energies (9 atoms, 98 k-points, bands at 3 k-points): 40 s on 16 vCPUs (AMD EPYC).", "r²SCAN+SOC single point with band energies (9 atoms, 98 k-points, with a search for the band edges over many further k-points): 7 s on 16 vCPUs (AMD EPYC).", "r²SCAN+SOC ground state and band symmetries (9 atoms, 72 k-points): 42 s on 16 vCPUs (Intel Xeon).", "r²SCAN+SOC single point with independent-particle optics (9 atoms, 225 k-points, 6,075-point k-mesh for the optics, 198 bands): 9.3 min on 16 vCPUs (Intel Xeon).", "r²SCAN single point with independent-particle optics (9 atoms, 225 k-points, 6,075-point k-mesh for the optics, 99 bands): 54 s on 16 vCPUs (Intel Xeon).", "r²SCAN single point with independent-particle optics (9 atoms, 225 k-points, 99 bands, k·p interpolation between the k-points): 56 s on 4 vCPUs (Intel Xeon).", "Together these used 3.3 vCPU-hours."]}}